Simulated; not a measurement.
{"formula": "AsI3", "space_group": "R-3", "property": "relaxed structure and ground state", "method": {"name": "r²SCAN+D3", "program": "dft", "in_general": "The crystal is relaxed with density functional theory in a plane-wave PAW code, using r²SCAN+D3, with spin. That is r²SCAN, a meta-GGA functional, with the D3(BJ) correction for dispersion forces. DFT starts from a learned potential's guess (PET-MAD or PET-OMat) where that lies near the starting structure, and from the starting structure too where the guess goes far. A few collinear magnetic orders are tried wherever a moment survives, and the relaxation keeps the starting symmetry unless such an order lowers it. All this is at 0 K, for perfectly ordered crystals, without zero-point energy, spin–orbit coupling or a Hubbard U. D3 adds an attraction between pairs of atoms, whose strength goes by their elements and their numbers of neighbours. It is used with Becke–Johnson damping and without its three-body term. D4 has one, but its pair terms differ too, since they depend on charges and have other fitted numbers. In the binding between layers, chains or molecules, that difference outweighed the triples in about half of 38 crystals that we compared. For some elements the pairs' strength can change abruptly with the number of neighbours, which put steps of up to 75 meV per atom in the energies of their measured crystals as we scaled the cells. Such steps turned up with Cr, Mn, Fe, Co, Ni, Ge, Mo, Tc, Ru, Pd, In, Sn, W, Re, Tl and Pb, though seldom with some of them.", "caveats": ["Spin–orbit coupling, which is left out, may narrow this gap. In our tests on 207 iodides, pooled over methods from PBE and r²SCAN to hybrids and G₀W₀, it took 0.2 eV off the gap in the median, and up to 0.5."]}, "values": {"volume_Å3_per_atom": 38.9, "density_g_per_cm3": 4.86, "formation_energy_eV_per_atom": -0.195, "band_gap_eV": 2.38, "least_direct_gap_eV": 2.44, "magnetic_order": "none"}, "structure": {"cell": {"a": 7.205, "c": 20.769}, "sites": [["As", "6c", 0, 0, 0.1871], ["I", "18f", 0.0047, 0.3227, 0.7494]], "relaxed_in": "r²SCAN+D3", "starting_structure": "a measured one from the Crystallography Open Database", "before_relaxation": {"space_group": "R-3", "cell": {"a": 7.208, "c": 21.436}, "sites": [["As", "6c", 0, 0, 0.1985], ["I", "18f", 0, 0.3182, 0.7489]]}}, "measured": ["Measured at an unlisted temperature: a = 7.208 Å and c = 21.436 Å (Trotter, Zeitschrift für Kristallographie 121, 81, 1965; COD 9008097). The relaxed volume is 3.2% smaller. In the measured cell, the relaxed fractional coordinates put every atom within 0.25 Å of its measured place."], "notes_on_the_results": {"notes": ["Relaxed AsI₃: space group R-3, 8 atoms in the primitive cell, 38.90 Å³ per atom, 4.86 g/cm³", "Neighbours: As has 3 I at 2.66 Å [AsI₃ trigonal pyramid]. I has 1 As at 2.66 Å.", "The strongest bonds, judged by their lengths, form separate AsI₃ groups, and the shortest contact between those is As–I at 3.25 Å.", "Formation energy: −0.195 eV per atom, from grey As (space group R-3m) and solid I₂ (space group Cmce).", "Magnetism: no moments survive from a start with parallel spins.", "Band gap (r²SCAN+D3): 2.38 eV, indirect, from a point near k = (0.16, −0.08, 0.89) to a point near k = (0, 0, 0.5). At their nearest, the two edges' k-points lie 0.19 Å⁻¹ apart. The least direct gap is 2.44 eV, at a point near k = (0, 0, 0.85). Spin–orbit coupling, which is left out, may narrow this gap. In our tests on 207 iodides, pooled over methods from PBE and r²SCAN to hybrids and G₀W₀, it took 0.2 eV off the gap in the median, and up to 0.5. Here k is in the reciprocal axes of the conventional cell."]}, "run_times": {"this_calculation": ["r²SCAN+D3 single point (8 atoms, 32 k-points, spin-polarised): 15 s on 4 vCPUs (AMD EPYC).", "r²SCAN+D3 relaxation (8 atoms, 32 k-points, 10 steps): 50 s on 4 vCPUs (AMD EPYC).", "r²SCAN+D3 relaxation (8 atoms, 5×5×5 k-mesh, 5 steps): 69 s on 16 vCPUs (AMD EPYC).", "r²SCAN+D3 single point with band energies, 3 runs (8 atoms, 50 k-points): from 9 s (bands at 31 k-points) to 15 s (bands at 52 k-points) on 4 vCPUs (AMD EPYC), summing to 33 s.", "s-dftd3, D3 dispersion energies at several volumes (8 atoms): 2 s on 4 vCPUs (AMD EPYC).", "Together these used 25 vCPU-minutes."]}}